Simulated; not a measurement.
{"formula": "La6Ag2In", "space_group": "Immm", "property": "plasma frequency and Fermi velocity", "method": {"name": "r²SCAN", "program": "The DFT code and BoltzTraP2 26.3.1", "known_error": "In our tests on 28 metals, its plasma frequencies missed the measured ones by 13% in the median and were mostly too high, most of all in the magnets Fe and FeSn, at 1.7 and 2.6 times the measured."}, "notes": ["BoltzTraP2 interpolated the bands from 1166 irreducible k-points. The sums over the Fermi surface are at 300 K, without spin–orbit coupling. The plasma frequency is Drude's, unscreened. All electrons are taken to have one mean free path λ, which isn't calculated. Correlations that make electrons heavier are left out."], "values": {"plasma_frequency_eV": 1.79, "rms_fermi_velocity_1e5_m_per_s": 1.81, "resistivity_times_mean_free_path_1e-16_ohm_m2": 29.8, "lowest_plasma_frequency_eV": 1.7, "highest_plasma_frequency_eV": 1.84, "resistivity_times_mean_free_path_along_best_axis_1e-16_ohm_m2": 28.2, "resistivity_times_mean_free_path_along_worst_axis_1e-16_ohm_m2": 33.1}, "structure": {"cell": {"a": 10.298, "b": 10.579, "c": 10.752}, "sites": [["La", "8l", 0, 0.3007, 0.2442], ["La", "8m", 0.2204, 0, 0.1778], ["La", "8n", 0.2726, 0.3176, 0], ["Ag", "4g", 0, 0.1382, 0], ["Ag", "4i", 0, 0, 0.3712], ["In", "2b", 0, 0.5, 0.5], ["In", "2d", 0.5, 0, 0.5]], "relaxed_in": "r²SCAN", "starting_structure": "a calculated one from the Alexandria database"}, "ground_state": {"method": "r²SCAN", "program": "dft", "energy_above_hull_meV_per_atom": 53, "magnetic_order": "none"}, "notes_on_the_results": {"notes": ["The plasma frequency is 1.84 eV along b, 1.82 along a and 1.70 along c, with a root mean square of 1.79. On their own k-mesh, these sums have 1.22 states per eV and atom at the Fermi level.", "The resistivity times λ is 28.2 × 10⁻¹⁶ Ω m² along b, 28.5 along a and 33.1 along c, with a harmonic mean of 29.8."]}, "run_times": {"this_property": ["r²SCAN single point with band energies, 10 runs (18 atoms, 96 k-points): from 11 s (bands at 27 k-points) to 2.4 min (bands at 583 k-points) on 16 vCPUs, summing to 11 min.", "BoltzTraP2, band interpolation and Boltzmann transport, 5 runs (18 atoms): from 3 s (14 bands, 27 irreducible k-points) to 12 s (15 bands, 1,166 irreducible k-points) on 4 vCPUs (Intel Xeon), summing to 28 s.", "Together these used 2.9 vCPU-hours."]}}